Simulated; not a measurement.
{"formula": "MgBr2·H2O", "space_group": "Pnma", "property": "electric field gradients and quadrupole couplings", "method": {"name": "r²SCAN+rVV10", "program": "dft", "known_error": "In our tests on 74 crystals, 83 quadrupole couplings of various elements lay typically 10% from the measured ones, and within 25% four times in five, though small ones can be far off."}, "notes": ["The gradients are for atoms at rest. Vzz is the tensor's principal value of largest size. A coupling is the size of eQVzz/h, for the isotope's tabulated quadrupole moment Q (Stone, IAEA, INDC(NDS)-0833, 2021). A site's number counts its element's sites in the structure's order.", "Our tests had no ²H. Where water or a CH₃, NH₃ or NH₄ group turns, a measured coupling is an average, and can be far smaller.", "The remaining notes are on the crystal's structure and ground state.", "The gap in r²SCAN+rVV10 is typically 20 to 30% too narrow, by our tests."], "values": {"sites": {"Mg": {"Vzz_1e21_V_per_m2": -1.35, "asymmetry": 0.17, "isotope": "25Mg", "quadrupole_coupling_size_MHz": 6.5, "highest_NQR_line_MHz": 1.94}, "O": {"Vzz_1e21_V_per_m2": -15.9, "asymmetry": 0.65, "isotope": "17O", "quadrupole_coupling_size_MHz": 9.83, "highest_NQR_line_MHz": 2.75}, "H1": {"Vzz_1e21_V_per_m2": 3.79, "asymmetry": 0.14, "isotope": "2H", "quadrupole_coupling_size_MHz": 0.262, "highest_NQR_line_MHz": 0.206}, "H2": {"Vzz_1e21_V_per_m2": 3.9, "asymmetry": 0.14, "isotope": "2H", "quadrupole_coupling_size_MHz": 0.27, "highest_NQR_line_MHz": 0.212}, "Br1": {"Vzz_1e21_V_per_m2": -8.15, "asymmetry": 0.21, "Vzz_axis": "towards a neighbouring H", "isotope": "79Br", "quadrupole_coupling_size_MHz": 60.8, "highest_NQR_line_MHz": 30.7}, "Br2": {"Vzz_1e21_V_per_m2": -2.07, "asymmetry": 0.05, "Vzz_axis": "at 51° to its shortest bond (to Mg)", "isotope": "79Br", "quadrupole_coupling_size_MHz": 15.4, "highest_NQR_line_MHz": 7.71}}}, "structure": {"cell": {"a": 9.255, "b": 3.833, "c": 11.665}, "sites": [["Mg", "4c", 0.1844, 0.25, 0.0247], ["O", "4c", 0.3266, 0.25, 0.1536], ["H", "4c", 0.3023, 0.25, 0.2348], ["H", "4c", 0.4311, 0.25, 0.1458], ["Br", "4c", 0.1784, 0.25, 0.4124], ["Br", "4c", 0.4711, 0.25, 0.6336]], "relaxed_in": "r²SCAN+rVV10", "starting_structure": "a guess, made by putting other elements into another crystal's structure, and relaxing or resizing it with learned potentials"}, "ground_state": {"method": "r²SCAN+rVV10", "program": "dft", "energy_above_hull_meV_per_atom": 0, "magnetic_order": "none"}, "notes_on_the_results": {"notes": ["By Löwdin's projections, Br1's p orbital along the axis of Vzz holds 1.92 electrons, and the two across it 1.89 each on average; Br2's p orbital along the axis of Vzz holds 1.92 electrons, and the two across it 1.90 each on average. These counts move charge from anions to cations, so they compare only between sites with like neighbours, and to about 0.03 electron. In our tests an imbalance of under 0.2 electron followed the gradient poorly."]}, "run_times": {"this_property": ["r²SCAN+rVV10 single point with electric field gradients (24 atoms, 96 k-points): 8 s on 16 vCPUs (AMD EPYC).", "r²SCAN+rVV10 single point (24 atoms, 96 k-points): 15 s on 16 vCPUs (AMD EPYC).", "Together these used 6.1 vCPU-minutes."]}}